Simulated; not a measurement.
{"formula": "Ca10V6O25", "space_group": "P-6", "property": "dielectric response", "method": {"name": "r²SCAN perturbation theory, at 0 K", "program": "dft", "known_error": "In our tests against measurements, in r²SCAN, electronic permittivities under 5, in transition metals' compounds, were typically 10% off (4 crystals), and static ones under 20 were 4% off (85, mostly measured at room temperature)."}, "notes": ["The indices and the reflectance, at normal incidence, hold well below the gap and above the vibrations, and the polarisability is by Clausius and Mossotti's relation. A single permittivity is a mean over directions, and the single index and the reflectance follow from the mean electronic permittivity. The principal indices are listed lowest first, and the birefringence is their spread.", "Tensors have x along a and y in the plane of a and b, and a Born tensor is that of the atom at its site's listed position, with a row for each direction of the field. An element's sites are numbered in the structure's order.", "The listed frequencies are harmonic, at Γ and transverse, with each degenerate set given once, and a negative one is imaginary. Stability away from Γ wasn't calculated.", "The static permittivity is for a cell that keeps its shape, so it leaves out any part from a piezoelectric strain.", "The remaining notes are on the crystal's structure and ground state.", "In our tests on thirteen oxides of pentavalent V, the gap in r²SCAN was from 13% narrower than the measured one to 30% wider, and more often wider."], "caution": "Some of these results are doubtful; see the notes after them.", "values": {"static_permittivity": 10.3, "electronic_permittivity": 3.36, "ionic_permittivity": 6.9, "refractive_index": 1.83, "principal_refractive_indices": [1.823, 1.839, 1.839], "birefringence": 0.016, "reflectance_below_the_gap": 0.087, "electronic_polarisability_Å3_per_formula_unit": 61.8, "static_permittivity_tensor": [[11.5, 0, 0], [0, 11.5, 0], [0, 0, 7.79]], "electronic_permittivity_tensor": [[3.38, 0, 0], [0, 3.38, 0], [0, 0, 3.32]], "born_charges_e": [{"site": "Ca1", "mean": 2.61, "tensor": [[2.57, -0.19, 0], [0.19, 2.57, 0], [0, 0, 2.69]]}, {"site": "Ca2", "mean": 2.55, "tensor": [[2.54, -0.22, 0], [0.22, 2.54, 0], [0, 0, 2.56]]}, {"site": "Ca3", "mean": 2.49, "tensor": [[2.44, 0.1, 0], [0.09, 2.79, 0], [0, 0, 2.23]]}, {"site": "Ca4", "mean": 2.56, "tensor": [[2.13, 0.02, 0], [-0.2, 2.69, 0], [0, 0, 2.86]]}, {"site": "V1", "mean": 3.41, "tensor": [[3.67, -0.34, 0], [-0.52, 3.32, 0], [0, 0, 3.24]]}, {"site": "V2", "mean": 3.32, "tensor": [[3.03, 0.26, 0], [0.2, 3.79, 0], [0, 0, 3.14]]}, {"site": "O1", "mean": -2.37, "tensor": [[-2.86, 0.17, 0], [-0.17, -2.86, 0], [0, 0, -1.39]]}, {"site": "O2", "mean": -1.95, "tensor": [[-2.46, 1.44, 0], [1.34, -2.11, 0], [0, 0, -1.27]]}, {"site": "O3", "mean": -1.74, "tensor": [[-2.28, 0.91, 0], [0.94, -1.91, 0], [0, 0, -1.04]]}, {"site": "O4", "mean": -1.81, "tensor": [[-2.71, -0.69, 0], [-0.71, -1.61, 0], [0, 0, -1.12]]}, {"site": "O5", "mean": -1.94, "tensor": [[-1.13, -0.53, 0], [-0.52, -3.45, 0], [0, 0, -1.24]]}, {"site": "O6", "mean": -1.81, "tensor": [[-1.07, 0.01, 0.23], [0.08, -1.72, 0.72], [0.25, 0.84, -2.63]]}, {"site": "O7", "mean": -1.69, "tensor": [[-1.03, 0.16, 0.21], [0.14, -1.74, 0.85], [0.26, 0.96, -2.29]]}], "infrared_active_frequencies_cm-1": [63, 84, 100, 102, 116, 138, 146, 151, 163, 179, 189, 195, 202, 216, 233, 234, 244, 249, 266, 275, 321, 350, 352, 360, 366, 392, 407, 416, 418, 420, 438, 474, 783, 819, 826, 846, 861, 869, 882, 892], "permittivity_that_each_adds": [0.11, 1.23, 0.01, 0.09, 0.18, 0.0, 0.26, 0.0, 0.89, 0.05, 0.63, 0.01, 0.02, 0.76, 0.18, 0.22, 0.16, 0.39, 0.2, 0.08, 0.1, 0.03, 0.03, 0.07, 0.01, 0.01, 0.04, 0.03, 0.03, 0.03, 0.22, 0.07, 0.12, 0.26, 0.34, 0.0, 0.0, 0.01, 0.03, 0.02], "other_optical_frequencies_cm-1": [-21, 77, 90, 109, 112, 124, 128, 155, 174, 178, 195, 197, 204, 212, 219, 223, 236, 267, 270, 287, 308, 315, 345, 351, 356, 363, 375, 398, 403, 427, 451, 461, 792, 832, 835, 844, 876, 882, 894, 956], "highest_polar_longitudinal_frequency_cm-1": 934}, "structure": {"cell": {"a": 9.944, "c": 6.86}, "sites": [["Ca", "2g", 0, 0, 0.2448], ["Ca", "2h", "1/3", "2/3", 0.2512], ["Ca", "3j", 0.4591, 0.1013, 0], ["Ca", "3k", 0.3834, 0.3233, 0.5], ["V", "3j", 0.0862, 0.72, 0], ["V", "3k", 0.0264, 0.3044, 0.5], ["O", "1e", "2/3", "1/3", 0], ["O", "3j", 0.0241, 0.8504, 0], ["O", "3j", 0.19, 0.4749, 0], ["O", "3k", 0.076, 0.8802, 0.5], ["O", "3k", 0.1582, 0.4981, 0.5], ["O", "6l", 0.0215, 0.6002, 0.1979], ["O", "6l", 0.3436, 0.097, 0.3069]], "relaxed_in": "r²SCAN", "starting_structure": "a calculated one from the Materials Project"}, "ground_state": {"method": "r²SCAN", "program": "dft", "energy_above_hull_meV_per_atom": 0, "magnetic_order": "none"}, "notes_on_the_results": {"notes": ["Of the 6.90 that the ions add to the mean permittivity, 1.23 comes from the vibration at 84 cm⁻¹ (kinetic energy 45% Ca, 41% O and 14% V), 0.89 from that at 163 cm⁻¹ (44% Ca, 40% O and 15% V) and 0.76 from that at 216 cm⁻¹ (58% Ca, 30% O and 12% V).", "The lowest optical vibration's kinetic energy is 66% O and 27% Ca, and the highest one's 72% O and 28% V.", "The lowest frequency is too near zero to tell whether the crystal would distort, since for such a vibration a real one under 28 cm⁻¹ can't be told from an imaginary one.", "By site, the lowest vibration's kinetic energy is 38% O7, 18% Ca1 and 12% O6.", "The remaining notes are on the crystal's structure and ground state.", "The crystal's relaxation began in space group P3 with 41 atoms in the primitive cell, and ended within 0.03 Å of the higher symmetry of space group P-6.", "Learned potentials relaxed some other structures of this formula and put them higher, and DFT didn't calculate them, so one may still be lower."]}, "run_times": {"this_property": ["r²SCAN DFPT Γ-point phonons, permittivity and Born charges with their ground state (41 atoms, 36 k-points, further k-points of its own for the field's response): 10 s on one H100 GPU."]}}